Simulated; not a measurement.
{"formula": "HgCd3Se4", "space_group": "P-43m", "property": "point defect", "of": {"defect": "N on Se's site"}, "method": {"name": "r²SCAN+rVV10 supercell at one k-point, searched from several starting structures in PBEsol, corrected for its size, and set against HSE06's band edges", "program": "VASP 6.6.1, with our DFT code for the band edges and the permittivity, and pydefect 0.10.1 for the correction", "known_error": "Twenty-four acceptors' levels were 0.26 eV from measured ones on average, and mostly too deep; formation energies were 0.5 eV off for Schottky and Frenkel pairs, nearly all in halides, and a like calculation of neutral oxygen vacancies was 0.8 eV off."}, "notes": ["Charges from +3 to −1 were calculated, in a supercell of 48 atoms whose images lie 10.6 Å apart. There, at one mean-value k-point, away from Γ, VASP relaxed 17 defect structures with PBEsol, and then, with r²SCAN+rVV10, the best at each charge that the defect held. A relaxation stops, often at its first step in the second functional, once it is predicted to gain under 4 meV more in the first or 8 meV in the second, and that gain is counted. One that runs out of steps may have up to 50 meV left. The size correction (after Kumagai and Oba) uses a static permittivity of 13.1.", "N₂ is taken as no richer than at 1000 K and 1 bar, and all else is at 0 K.", "Only the nearest neighbours are listed, so longer bonds may be left out.", "The remaining notes are on the crystal's structure and ground state.", "Without spin–orbit coupling, a narrow gap in r²SCAN+rVV10 of a compound of Sb, Te, Hg or Tl can be too wide as well as too narrow.", "With spin–orbit coupling a gap in r²SCAN+rVV10 is usually too narrow, so it needn't be nearer the real one than the gap without."], "caution": "Some of these results are doubtful; see the notes after them.", "structure": {"cell": {"a": 6.112}, "sites": [["Hg", "1a", 0, 0, 0], ["Cd", "3c", 0, 0.5, 0.5], ["Se", "4e", 0.2516, 0.2516, 0.2516]], "relaxed_in": "r²SCAN+rVV10", "starting_structure": "a calculated one from the Alexandria database"}, "values": {"host_band_gap_eV": 1.07, "stable_charges": [0, -1], "further_charges_may_be_stable": true, "transition_levels": [{"charges": "0/-1", "above_valence_band_eV": null, "below_conduction_band_eV": null}], "formation_energy_with_fermi_level_at_valence_band_top_eV": {"0": null, "-1": 4.46}, "formation_energy_with_fermi_level_in_mid_gap_eV": 3.93, "growth_for_these_energies": {"favours_the_defect": "most", "chemical_potentials_from_elements_at_0_K_eV": {"N": -1.03, "Se": -0.51}, "in_equilibrium_with": ["the phases into which the crystal would decompose, in its place", "elemental Hg", "N₂ gas at 1000 K and 1 bar", "solid HgSe from the Materials Project"]}}, "ground_state": {"method": "r²SCAN+rVV10", "program": "our DFT code", "energy_above_hull_meV_per_atom": 9, "magnetic_order": "none"}, "notes_on_the_results": {"notes": ["Aligned by the mean electrostatic potential, HSE06's valence-band top lies 0.26 eV below r²SCAN+rVV10's, and its conduction-band bottom 0.26 eV above r²SCAN+rVV10's, whose gap is 0.55 eV with the supercell's settings. These values leave out spin–orbit coupling, which narrows the ground state's gap by 0.11 eV. Unless it is said below, a deep level stays put while those edges move, so its depth changes by that edge's shift.", "The level (0/−1) isn't settled: at a charge of 0, the search for a trapped hole found only one that has at most a quarter of its orbital on any one atom, and whose depth this method can't give. Whatever that state's energy, the charges +1 and −1 cross 0.02 eV above the valence-band top and 1.04 eV below the conduction-band bottom, so the acceptor level is at least that deep.", "At a charge of −1, it has 1 Hg at 2.18 Å and 3 Cd at 2.18 Å, where Se had 3 Cd at 2.64 Å and 1 Hg at 2.66 Å. At a charge of +2, with one unpaired electron and 80% of the atoms' spin on one N and one Se, it has 1 Se at 1.87 Å and 3 Cd at 2.29 to 2.38 Å, where Se had 3 Cd at 2.64 Å and 1 Hg at 2.66 Å (of which 1 Hg is now 4.64 Å away), and lies 1.4 Å off the site, and one Se atom has moved 1.3 Å towards the defect's site.", "These energies put the crystal 9 meV per atom above its competing phases of other formulas, which is within the functional's error, so it is taken as level with them, which narrows the chemical potentials' range or fixes them.", "These further numbers aren't settled. A state at a charge of 0 isn't counted, since a carrier might trap itself more deeply. If it is counted, then by r²SCAN+rVV10's own states, at +3, +2, +1, 0 and −1, (0/−1) lies 0.07 eV above the valence-band top. At a charge of 0 the search for a trapped hole found one that is bound by 0.03 eV, but only 24% of it lies on its leading atom. The distortion that traps the hole costs 0.16 eV, so that its light would peak at 0.88 eV.", "Whether a charge more positive than 0 is stable isn't known, since that turns on an energy that this method can't give.", "These numbers aren't settled, and are only for information. With the Fermi level at the valence-band top, the formation energy came out at 4.69 eV at a charge of +3, 4.40 eV at +2, 4.41 eV at +1 and 4.41 eV or less at 0. A bound isn't a run's energy, but that of the next charge with a weakly bound carrier added."]}, "run_times": {"this_property": ["Our DFT code, r²SCAN single point, 2 runs (8 atoms): 7 s (54 k-points) and 10 s (256 k-points) on 4 vCPUs (AMD EPYC).", "Our DFT code, r²SCAN single point with band energies, 2 runs (8 atoms, 5×5×5 k-mesh): 6 s (bands at 2 k-points) and 14 s (bands at 36 k-points) on 4 vCPUs (AMD EPYC).", "Our DFT code, HSE06 single point (8 atoms, 5×5×5 k-mesh): 26 s on 16 vCPUs (AMD EPYC).", "Our DFT code, r²SCAN single point with band energies (8 atoms, 5×5×5 k-mesh, bands at 4 k-points): 6 s on 4 vCPUs (Intel Xeon 6975P-C).", "Our DFT code, r²SCAN DFPT Γ-point phonons, permittivity and Born charges with their ground state (8 atoms, 256 k-points, further k-points of its own for the field's response): 2.3 min on 4 vCPUs (AMD EPYC 9R45).", "pydefect, finite-size charge corrections, 22 runs: 2 to 5 s each on 4 vCPUs, summing to 70 s.", "Its runs, timed or not, include those on the perfect crystal, and any on an element, but not those behind its hull of competing phases."]}}